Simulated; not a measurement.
{"formula": "Cr4ZnGaC2", "space_group": "P-6m2", "property": "optical response and colour of a metal", "method": {"name": "r²SCAN", "program": "dft", "known_error": "In our tests on 21 metals, its reflectance near 633 nm missed the measured one by 4 percentage points in the median, but by 19 to 28 in copper, TiN and AuAl₂, and in an earlier test by 38 in VN."}, "notes": ["The spectrum is that of independent particles, without local fields or spin–orbit coupling. The free electrons' damping isn't calculated, but taken as 0.1 eV. The transitions between bands are smeared by 0.1 eV, and their lifetimes, which would smooth peaks and dips, are left out.", "A reflectance is a flat surface's at normal incidence, and the colour is that of its mirror reflection in daylight. They and ε are means over polarisations. The film is free-standing and has that mean ε, and the sunlight is AM1.5G. The sphere is far smaller than the wavelength, and a value for a range is a mean over photon energy. The dip is the lowest clear local minimum from 390 to 750 nm, and its place is only rough.", "These are the figures of the magnetic order that is given, and can change much with that order. The plasma energy and colour can be far off if the moments are false.", "The lowest plasmon is taken as the first energy at which ε₁ rises through zero with an ε₂ under 2, or under 5 if that zero is sharp. The strongest peak of energy loss can lie far higher. Over 8 eV ε₁ often grazes zero, so the plasmon can be many eV wide, and another zero could have counted. Its energy hasn't been tested against measurement.", "The remaining notes are on the crystal's structure and ground state.", "r²SCAN puts the magnetic metals Cr, Fe and Co too low in energy beside many of their compounds, so one that has been made can seem unstable, most of all where that element is among its competing phases.", "r²SCAN can give a metal moments that are too large, or that the real one lacks, and can choose the wrong order."], "caution": "The crystal's structure or ground state is in some doubt; see the notes after the results.", "structure": {"cell": {"a": 2.955, "c": 12.641}, "sites": [["Cr", "2g", 0, 0, 0.3347], ["Cr", "2h", "1/3", "2/3", 0.1701], ["Zn", "1a", 0, 0, 0], ["Ga", "1d", "1/3", "2/3", 0.5], ["C", "2i", "2/3", "1/3", 0.2526]], "relaxed_in": "r²SCAN", "starting_structure": "a calculated one, made by putting other elements into a structure from the Materials Project or the Crystallography Open Database and relaxing it with the learned potential PET-OMat"}, "values": {"unscreened_plasma_energy_of_free_electrons_eV": 2.4, "least_unscreened_plasma_energy_over_polarisations_eV": 1.0, "polarisation_of_plasmon_and_onset": "across c", "lowest_plasmon_eV": 13.59, "interband_onset_eV": null, "reflectance_percent": {"450 nm": 41, "550 nm": 51, "633 nm": 55, "650 nm": 56}, "permittivity_at_633_nm": {"ε1": -1.6, "ε2": 20}, "dip_in_reflectance": {"wavelength_nm": 460, "reflectance_percent": 41}, "interband_ε2": {"0.5 eV": 24, "0.75 eV": 31, "1 eV": 50, "1.25 eV": 42, "1.5 eV": 29, "2 eV": 19, "3 eV": 13, "5 eV": 13}, "plasmonic_quality_−ε1/ε2_at_633_nm": 0.08, "colour_CIELAB": {"L*": 77, "a*": -1, "b*": 10, "C*": 10}, "sunlight_absorbed_by_an_opaque_piece_percent": 45, "daylight_through_a_10_nm_film_percent": 26, "width_of_hyperbolic_range_eV": 0.0, "absorption_of_a_small_sphere_in_water_um2_per_um3": {"400 to 700 nm": 15, "700 to 1350 nm": 4.1}, "mean_interband_ε2_from_800_to_2500_nm": 37}, "ground_state": {"method": "r²SCAN", "program": "dft", "energy_above_hull_meV_per_atom": 39, "magnetic_order": "ferrimagnetic", "kind_of_order_is_decided_in_this_method": false}, "notes_on_the_results": {"notes": ["The free electrons' plasma energy is 2.40 eV (2.8 across c and 1.0 along c). The plasmon is given for light polarised across c, where the crystal conducts best. That polarisation's ε₁ first rises through zero at 0.52 eV, but with an ε₂ of 28 that is too damped to count as a plasmon. The lowest zero that is sharp, or has little loss, is the plasmon at 13.59 eV.", "Up to 8 eV, the mean ε₂ of the transitions between bands has local peaks of 50 at 1.0 eV and 14 at 4.8 eV. For light polarised across c, the ε₂ of the transitions between bands is already over 1 at 0.3 eV, the lowest energy that is looked at, so no onset is given. A clear window, in which it stays under 1 just above the plasmon, is looked for only where the plasmon lies under 5 eV.", "At 633 nm, depending on the polarisation, it reflects 53% across c and 60% along c, a contrast of 7 points.", "Between 0.5 and 5 eV, a small sphere of it in water absorbs with its most prominent peak at 3.96 eV, where its cross-section for each volume is 34 μm² per μm³ and ε is 2.5 + 6.6i for the polarisation that absorbs most. The sphere's plasmon needs ε₁ near −3.5 and a small ε₂.", "From 1.33 eV to 1.84 eV, ε₁ is negative for one polarisation and positive for another, and that is the widest of several such stretches. But to count as hyperbolic it has to be larger in size than ε₂ in both, and no such range is 0.05 eV wide. Within that stretch it comes nearest at 1.53 eV, where ε is −5.1 + 28i across c and 5.5 + 29i along c.", "The remaining notes are on the crystal's structure and ground state.", "The magnetic order is undecided, since the lowest states are too close to rank with confidence."]}, "run_times": {"this_property": ["r²SCAN single point with independent-particle optics (8 atoms, 1,296 k-points, 98 bands, k·p interpolation between the k-points, spin-polarised): 2.9 min on 4 vCPUs (AMD EPYC)."]}}